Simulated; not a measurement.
{"formula": "FeCoRhPt", "space_group": "I-4m2", "property": "band gap", "method": {"name": "HSE06, without phonons or spin–orbit coupling", "program": "dft", "known_error": "In our tests HSE06 closed several narrow gaps, of up to 0.3 eV, and an optical one of 0.75 eV. A zero can also be false where the real crystal has a lower symmetry."}, "notes": ["The remaining notes are on the crystal's structure and ground state.", "r²SCAN puts the magnetic metals Cr, Fe and Co too low in energy beside many of their compounds, so one that has been made can seem unstable, most of all where that element is among its competing phases.", "The magnetic orders were compared without spin–orbit coupling, which is strong on Rh, and can change which is lowest.", "r²SCAN can give a metal moments that are too large, or that the real one lacks, and can choose the wrong order."], "structure": {"cell": {"a": 3.866, "c": 7.145}, "sites": [["Fe", "2a", 0, 0, 0], ["Co", "2b", 0, 0, 0.5], ["Rh", "2c", 0, 0.5, 0.25], ["Pt", "2d", 0, 0.5, 0.75]], "relaxed_in": "r²SCAN", "starting_structure": "a calculated one from the Alexandria database"}, "values": {"band_gap_eV": 0.0}, "ground_state": {"method": "r²SCAN", "program": "dft", "energy_above_hull_meV_per_atom": 32, "band_gap_eV": 0.0, "band_gap_with_spin_orbit_eV": 0.0, "magnetic_order": "ferromagnetic"}, "notes_on_the_results": {"notes": ["Neither spin has a gap at the Fermi level in HSE06."]}, "run_times": {"this_property": ["HSE06 single point with band energies (4 atoms, 245 k-points, bands at 13 k-points, spin-polarised): 23 s on 16 vCPUs (AMD EPYC).", "HSE06 single point (4 atoms, 245 k-points, spin-polarised): 20 s on 16 vCPUs (AMD EPYC).", "Together these used 11 vCPU-minutes."]}}